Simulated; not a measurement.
{"formula": "InPS4", "space_group": "I-4", "property": "relaxed structure and ground state", "method": {"name": "PBEsol", "program": "VASP 6.6.1", "in_general": "The crystal is relaxed with density functional theory in VASP, a plane-wave PAW code, using PBEsol, a GGA functional, with spin. DFT starts from a learned potential's guess (PET-MAD or PET-OMat) where that lies near the starting structure, and from the starting structure too where the guess goes far. A few collinear magnetic orders are tried wherever a moment survives, and the relaxation keeps the starting symmetry unless such an order lowers it. All this is at 0 K, for perfectly ordered crystals, without zero-point energy, spin–orbit coupling, a Hubbard U or long-range dispersion forces. VASP gives the energies, forces and stresses, and our own optimiser moves the atoms and the cell, with the stress corrected for the finite cutoff."}, "structure": {"cell": {"a": 5.658, "c": 8.974}, "sites": [["In", "2a", 0, 0, 0], ["P", "2c", 0, 0.5, 0.25], ["S", "8g", 0.1936, 0.2596, 0.3703]], "relaxed_in": "PBEsol", "starting_structure": "a measured one from the Crystallography Open Database", "before_relaxation": {"space_group": "I-4", "cell": {"a": 5.623, "c": 9.058}, "sites": [["In", "2a", 0, 0, 0], ["P", "2c", 0, 0.5, 0.25], ["S", "8g", 0.1943, 0.2611, 0.3698]]}}, "values": {"volume_Å3_per_atom": 23.94, "density_g_per_cm3": 3.17, "formation_energy_eV_per_atom": -0.383, "band_gap_eV": 2.28, "least_direct_gap_eV": 2.42, "magnetic_order": "none"}, "measured": ["Measured at an unlisted temperature: a = 5.623 Å and c = 9.058 Å (Diehl and Carpentier, Acta Crystallographica B 34, 1097, 1978; COD 2106498). The relaxed volume is 0.3% larger. In the measured cell, the relaxed fractional coordinates put every atom within 0.01 Å of its measured place."], "notes_on_the_results": {"notes": ["Relaxed InPS₄: space group I-4, 6 atoms in the primitive cell, 23.94 Å³ per atom, 3.17 g/cm³", "Neighbours: In has 4 S at 2.49 Å [InS₄ tetrahedron, angles 103 to 124°]. P has 4 S at 2.05 Å. S has 1 P at 2.05 Å and 1 In at 2.49 Å (P–S–In 105°).", "Formation energy: −0.383 eV per atom, from tetragonal In (space group I4/mmm), black P (space group Cmce; measured enthalpies start from red P or else from white P, which lies higher) and orthorhombic S₈ (space group Fddd).", "Magnetism: no moments survive from a start with parallel spins.", "Band gap (PBEsol): 2.28 eV, indirect, from the zone-boundary point k = (0.5, 0.5, 0) to Γ. The least direct gap is 2.42 eV, at the zone-boundary point k = (0.5, 0.5, 0). Here k is in the reciprocal axes of the conventional cell."]}, "run_times": {"this_calculation": ["VASP, PBEsol single point, 2 runs (6 atoms): 18 s (32 k-points, spin-polarised, light settings) and 18 s (128 k-points) on 16 vCPUs.", "The learned potential PET-OMat, finite-difference Hessian to precondition DFT's relaxation (6 atoms): 12 s on 4 vCPUs (Intel Xeon).", "VASP, PBEsol relaxation (6 atoms, 32 k-points, 4 steps): 41 s on 16 vCPUs (AMD EPYC).", "VASP, PBEsol single point with band energies (6 atoms, 4×4×4 k-mesh, bands at 97 k-points): 2.3 min on 16 vCPUs (Intel Xeon).", "Together these used 58 vCPU-minutes."]}}